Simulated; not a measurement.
{"material": "amorphous Si₇₂Y₂₈ oxynitride with 54% N", "family": "silicate glasses and oxynitrides", "design": {"base": "Si", "second": "Y", "second_percent": 28, "third": null, "third_percent": 0, "fourth": null, "fourth_percent": 0, "nitrogen": 54}, "nominal_atomic_percent": {"N": 32.09, "O": 27.34, "Si": 29.21, "Y": 11.36}, "method": "One cell of this glass, which learned potentials quenched from the melt and DFT then relaxed. One cell's values scatter about the glass's. Springs kept the hot anions from pairing. So fast a quench leaves more disorder than a real glass has, and the composition may really crystallise or unmix. VASP then calculated the cells in r²SCAN+rVV10 at one k-point, without spin. A cell counts as relaxed if no force is over 0.15 eV/Å. A learned potential proposes how the ions follow a strain or a field, and directions in which it slides are pinned. That can leave one cell's modulus a fifth too high. The moduli are Voigt's averages, an upper bound. Neighbours are counted within 1.32 times the cation's usual distance to its three nearest anions, and their means are over the cations. The mean bond length averages each kind of bond's median. The formation energy is from the elements' crystals and molecules, whose runs had their own cutoff and k-meshes, with no correction. The electrons' responses are plain r²SCAN's. The spectrum is of independent electrons on a finer mesh, with the empty bands raised by HSE06's shift. Tauc's line is fitted where α is 30,000 to 200,000 per cm, and no gap is given where it ends well below the cells' lowest transitions. The index is at 633 nm, from ε∞ in a finite field, with that spectrum's dispersion.", "check_against_measurements": {"summary": "Against measurements on dense films and bulk glasses of oxides and oxynitrides, this method's mean error, and its root-mean-square error in a change, were: density 1% low and 5% (45 cases); Young's modulus 18% low and 21% (29 cases); index 1% high and 3% (34 cases); dielectric constant κ 3% low and 37% (76 cases); Tauc gap 13% low and 23% (31 cases, and 1 with no value). Over amorphous materials of all sorts, they were 1% high and 2% for 50 bond lengths, and 1% high and 13% for 53 coordination numbers. No formation energy or thermal conductivity was compared.", "properties": {"density": {"bar": "met", "least_change_taken_as_resolved": "12%"}, "Young's modulus": {"bar": "missed, with an error in a change of 21% (23% among films), against a bar of 11% and 64% for predicting no change", "least_change_taken_as_resolved": "26%"}, "refractive index": {"bar": "missed, with an error in a change of 4.1% among films, against a bar of 3.5% and 19% for predicting no change", "least_change_taken_as_resolved": "7%"}, "dielectric constant κ": {"bar": "missed, with an error in a change of 37% (45% among films), against a bar of 15% and 90% for predicting no change", "least_change_taken_as_resolved": "45%"}, "Tauc gap": {"bar": "missed, with an error in a change of 23%, against a bar of 9% and 39% for predicting no change", "least_change_taken_as_resolved": "26%"}, "mean bond length": {"bar": "missed, with an error in a change of 2.7% among films, against a bar of 2% and 22% for predicting no change", "least_change_taken_as_resolved": "4%"}, "mean coordination number": {"bar": "missed, with an error in a change of 13% (15% among films), against a bar of 10% and 69% for predicting no change", "least_change_taken_as_resolved": "17%"}}}, "atoms_in_the_cell": {"N": 31, "O": 26, "Si": 28, "Y": 11}, "density_g_per_cm3": 3.57, "youngs_modulus_gpa": 128.918, "mean_coordination": 4.615, "mean_bond_length_angstrom": 1.944, "formation_energy_ev_per_atom": -2.114, "bulk_modulus_gpa": 99.23, "shear_modulus_gpa": 50.223, "failures": [], "structure_from_the_learned_potential": {"cubic_cell_side_angstrom": 10.685, "positions_angstrom": {"N": [[5.52, 1.14, 6.639], [6.51, 2.813, 10.076], [7.072, 2.566, 2.152], [0.212, 1.503, 2.19], [4.513, 2.935, 1.548], [2.892, 1.099, 3.169], [0.952, 3.913, 1.14], [9.119, 10.158, 4.874], [3.608, 6.212, 7.191], [8.152, 0.758, 9.024], [9.387, 3.528, 2.965], [3.94, 9.179, 10.321], [2.389, 6.196, 9.773], [10.554, 7.015, 8.308], [3.086, 5.235, 3.025], [7.59, 2.268, 5.076], [0.38, 9.931, 8.332], [1.895, 10.255, 1.031], [6.253, 9.415, 9.531], [2.365, 7.583, 1.71], [1.187, 3.562, 3.982], [6.542, 9.746, 5.185], [5.145, 6.61, 1.901], [4.813, 3.07, 4.365], [0.395, 1.118, 5.801], [8.928, 8.778, 9.926], [4.597, 9.027, 7.317], [9.136, 2.839, 0.285], [7.96, 7.515, 5.022], [0.453, 1.729, 10.074], [8.479, 9.205, 7.444]], "O": [[5.297, 0.789, 3.365], [1.043, 9.396, 5.872], [10.269, 8.465, 1.789], [4.175, 4.435, 9.397], [2.517, 0.591, 7.472], [7.895, 4.883, 4.551], [3.906, 10.023, 5.077], [0.453, 6.168, 2.935], [7.61, 8.532, 1.66], [8.647, 3.128, 8.224], [4.157, 9.43, 2.341], [1.736, 5.99, 5.227], [5.071, 6.943, 9.31], [3.866, 7.607, 4.099], [5.79, 6.021, 4.842], [9.073, 0.035, 1.107], [0.942, 10.052, 3.504], [9.909, 3.502, 5.727], [7.61, 5.08, 1.352], [5.929, 0.546, 0.88], [5.571, 3.73, 6.665], [1.897, 3.389, 6.557], [7.645, 5.722, 7.065], [0.099, 6.565, 0.328], [0.166, 4.581, 9.321], [4.28, 0.966, 9.677]], "Si": [[8.057, 9.041, 5.711], [5.877, 2.481, 5.636], [7.286, 6.084, 5.554], [0.645, 7.223, 1.707], [3.038, 9.042, 1.102], [5.202, 10.21, 6.216], [8.033, 2.357, 9.532], [5.961, 2.242, 0.887], [4.252, 2.174, 3.058], [5.153, 10.471, 10.364], [8.688, 3.487, 4.541], [9.01, 9.051, 0.941], [3.613, 6.816, 2.696], [0.145, 3.369, 10.438], [1.55, 5.294, 3.797], [9.962, 8.619, 8.443], [3.975, 10.513, 3.548], [10.084, 1.274, 0.673], [8.284, 3.608, 1.639], [0.836, 2.822, 5.533], [0.347, 3.171, 2.55], [3.725, 5.907, 8.786], [1.155, 10.643, 7.006], [7.832, 9.806, 8.99], [0.755, 6.246, 9.552], [4.892, 8.537, 8.875], [0.092, 10.319, 4.833], [1.504, 0.428, 2.397]], "Y": [[9.568, 5.04, 7.48], [6.674, 6.898, 0.36], [7.555, 0.621, 3.449], [6.117, 7.969, 3.697], [3.051, 4.62, 0.732], [4.965, 2.614, 8.443], [5.841, 4.63, 2.985], [2.104, 0.266, 9.594], [2.872, 7.899, 6.025], [8.767, 1.165, 6.869], [3.617, 4.644, 5.728]]}}, "structure_relaxed_by_dft": {"cubic_cell_side_angstrom": 10.674, "positions_angstrom": {"N": [[5.51, 1.146, 6.637], [6.512, 2.809, 10.054], [7.071, 2.583, 2.137], [0.199, 1.494, 2.191], [4.506, 2.944, 1.543], [2.883, 1.106, 3.162], [0.969, 3.906, 1.138], [9.104, 10.147, 4.842], [3.619, 6.197, 7.183], [8.158, 0.763, 8.999], [9.378, 3.541, 2.947], [3.96, 9.159, 10.333], [2.404, 6.24, 9.771], [10.558, 7.005, 8.293], [3.071, 5.226, 3.061], [7.57, 2.25, 5.043], [0.429, 9.897, 8.324], [1.888, 10.246, 1.02], [6.258, 9.407, 9.512], [2.343, 7.572, 1.728], [1.187, 3.545, 3.977], [6.543, 9.745, 5.215], [5.112, 6.607, 1.916], [4.801, 3.069, 4.362], [0.405, 1.104, 5.778], [8.934, 8.774, 9.915], [4.569, 9.019, 7.327], [9.139, 2.845, 0.269], [7.953, 7.502, 5.01], [0.474, 1.72, 10.068], [8.494, 9.192, 7.434]], "O": [[5.289, 0.793, 3.367], [1.019, 9.374, 5.869], [10.239, 8.454, 1.802], [4.142, 4.421, 9.393], [2.531, 0.611, 7.446], [7.852, 4.863, 4.52], [3.903, 10.012, 5.081], [0.428, 6.153, 2.942], [7.582, 8.548, 1.662], [8.665, 3.127, 8.2], [4.131, 9.411, 2.362], [1.678, 5.982, 5.249], [5.081, 6.921, 9.311], [3.842, 7.582, 4.137], [5.777, 6.015, 4.863], [9.047, 0.042, 1.1], [0.965, 10.028, 3.501], [9.88, 3.464, 5.686], [7.611, 5.102, 1.321], [5.934, 0.547, 0.893], [5.587, 3.727, 6.654], [1.84, 3.411, 6.574], [7.704, 5.695, 7.048], [0.099, 6.563, 0.327], [0.2, 4.581, 9.308], [4.289, 0.969, 9.675]], "Si": [[8.059, 9.027, 5.702], [5.871, 2.473, 5.619], [7.291, 6.069, 5.551], [0.627, 7.21, 1.718], [3.025, 9.026, 1.108], [5.189, 10.2, 6.227], [8.035, 2.36, 9.51], [5.955, 2.252, 0.88], [4.242, 2.177, 3.05], [5.165, 10.46, 10.36], [8.659, 3.473, 4.505], [8.991, 9.043, 0.94], [3.585, 6.807, 2.727], [0.166, 3.364, 10.42], [1.525, 5.285, 3.813], [9.973, 8.609, 8.43], [3.958, 10.512, 3.557], [10.077, 1.268, 0.665], [8.281, 3.627, 1.619], [0.828, 2.809, 5.516], [0.346, 3.166, 2.543], [3.724, 5.902, 8.778], [1.166, 10.638, 6.988], [7.841, 9.798, 8.976], [0.77, 6.251, 9.543], [4.893, 8.521, 8.876], [0.088, 10.295, 4.812], [1.498, 0.427, 2.39]], "Y": [[9.636, 5.011, 7.435], [6.647, 6.909, 0.378], [7.533, 0.597, 3.39], [6.083, 7.973, 3.728], [3.059, 4.653, 0.746], [4.949, 2.623, 8.423], [5.84, 4.635, 3.006], [2.12, 0.259, 9.574], [2.834, 7.875, 6.059], [8.735, 1.167, 6.828], [3.605, 4.644, 5.716]]}}, "run_times": ["melt and quench on the learned potential PET-MAD-S 1.6 (with VASP's single points, to correct its pressure), 6 runs (96 to 99 atoms): 6,123 to 7,367 s each on 4 vCPUs (AMD EPYC).", "r²SCAN+rVV10 relaxation in VASP, 6 runs (96 to 99 atoms): 255 to 548 s each on 16 vCPUs (AMD EPYC).", "r²SCAN response to a field in VASP, 4 runs (96 to 99 atoms): 688 to 2,614 s each on 16 vCPUs (AMD EPYC, Intel Xeon).", "r²SCAN+rVV10 force constants in VASP, 4 runs (96 to 99 atoms): 418 to 736 s each on 16 vCPUs (AMD EPYC).", "r²SCAN+rVV10 elastic constants in VASP, 6 runs (96 to 99 atoms): 535 to 1,932 s each on 16 vCPUs (AMD EPYC, Intel Xeon).", "HSE06 levels in VASP, 4 runs (96 to 99 atoms): 118 to 226 s each on 16 vCPUs (AMD EPYC, Intel Xeon).", "r²SCAN optical spectrum in VASP, 4 runs (96 to 99 atoms): 369 to 1,067 s each on 16 vCPUs (AMD EPYC, Intel Xeon)."]}